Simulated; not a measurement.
{"material": "amorphous Ge₃₄As₂₁Se₄₅", "nominal_atomic_percent": {"As": 21.0, "Ge": 34.0, "Se": 45.0}, "how_its_cells_were_made": "A learned potential (a NEP) cooled 6 melts of about 100 atoms (starting temperature 1200 K) at 0.7 K/ps, under 0.3 GPa, and another, PET-MAD, annealed them. VASP, in r²SCAN+rVV10 without spin, then relaxed each glass's atoms and volume at 0 K. The melts were cooled under a load, which was chosen to bring six trial glasses near their measured densities. So fast a quench leaves more disorder than a real glass has, and the composition may really crystallise or unmix.", "cells": 6, "density": {"method": "The volume that VASP's r²SCAN+rVV10 gave after the learned potential's quench.", "known_error": "It was about 4% under the measured density in 32 chalcogenide glasses and films.", "g_per_cm3": 4.54}, "thermal_conductivity": {"method": "Calculated by the harmonic theory of Allen and Feldman, in r²SCAN+rVV10 without spin, by our plane-wave PAW DFT code. That relaxed each cell's atoms again at its volume, to 0.003 eV/Å, and found its force constants by perturbation theory, at 300 eV and Γ. They were interpolated to 4×4×4 wavevectors, with the long-ranged forces of the Born charges. A mode's diffusivity sums its couplings to the others by the heat flux, and we gave that sum's delta function a Gaussian's standard deviation of 0.42 to 0.45 meV, which is four spacings of the lower half of the modes. The modes have Bose–Einstein statistics, and the structure is frozen at every temperature. Anharmonicity, the long free paths of sound waves, any electrons' heat and a film's interfaces are left out.", "known_error": "It usually reads low, and it failed its check on changes. For about 35 chalcogenide glasses and films at room temperature, it gave a median of about 0.75 of the measured value, and 0.6 to 1.15 for eight in ten. Most bulk selenides read about 0.7, as did Ge₂Sb₂Te₅, the best-measured film, while one laboratory's films and two Te-rich glasses mostly read high. It followed the changes among bulk Ge–Ga–Se glasses, but among like tellurides it did worse than assuming none. Other temperatures are unchecked, and many such glasses soften or crystallise below 600 K.", "numerical_tests": "In tests on about ten chalcogenide cells, another k-point moved the value at 300 K by up to 4%, and the recommended 500 eV by about 1% at most. Leaving out the Born charges' forces lowered it by 2 to 6%. VASP's force constants, with our own sum, gave 7% more in one cell. Twice the atoms moved GeSe₂'s by −1 ± 3%.", "at_300_k_w_per_m_k": 0.169, "its_standard_error_over_the_cells": 0.003, "by_cell_at_300_k_w_per_m_k": {"1": 0.16, "2": 0.167, "3": 0.17, "4": 0.169, "5": 0.183, "6": 0.166}, "thermal_diffusivity_at_300_k_mm2_per_s": 0.12, "by_temperature_w_per_m_k": {"100 K": 0.15, "150 K": 0.161, "200 K": 0.165, "250 K": 0.168, "300 K": 0.169, "400 K": 0.171, "500 K": 0.171, "600 K": 0.172}}, "minimum_thermal_conductivity": {"method": "Cahill and Pohl's formula, for comparison, with the speeds of sound from Voigt's averages of VASP's r²SCAN+rVV10 elastic constants. For those a learned potential proposed how the ions follow a strain.", "known_error": "It reads high. For about 35 chalcogenides, the value at 300 K was a median 1.3 times the measured one, and 1.1 to 2.1 for eight in ten. Such cells' Young's moduli average about 14% under the measured ones, so the speeds are probably a little low.", "longitudinal_and_transverse_speeds_km_per_s": [2.55, 1.4], "at_300_k_w_per_m_k": 0.32, "at_high_temperature_w_per_m_k": 0.32}, "thermodynamics": {"method": "Our harmonic sums over the same r²SCAN+rVV10 modes of our DFT code, at constant volume.", "known_error": "They weren't checked against measurements. They leave out anharmonicity, expansion, the glass transition and the configurational entropy.", "heat_capacity_j_per_g_k": {"100 K": 0.221, "150 K": 0.268, "200 K": 0.291, "250 K": 0.303, "300 K": 0.31, "400 K": 0.318, "500 K": 0.322, "600 K": 0.324}, "vibrational_entropy_at_300_k_j_per_k_and_mole_of_atoms": 39.1, "zero_point_energy_mev_per_atom": 28.1}, "vibrations": {"method": "Our sums over the same harmonic r²SCAN+rVV10 modes and Allen–Feldman diffusivities of our DFT code, with the cells pooled. A participation ratio is 1 where all atoms share a mode's energy equally.", "known_error": "They weren't checked against measurements. In four cells of various glasses, VASP's wavenumbers agreed within about 5 cm⁻¹ (root mean square). So small a cell describes the lowest band poorly, and overstates a localised mode's participation ratio.", "columns": ["per cent of the modes", "their mean diffusivity in mm²/s", "per cent of the conductivity at 300 K", "their mean participation ratio at Γ", "per cent of the infrared intensity at Γ, by the Born charges of every cell"], "by_wavenumber_per_cm": {"0 to 20": [1.7, 0.558, 8.2, 0.33, 0.1], "20 to 40": [6.6, 0.338, 19.7, 0.44, 0.8], "40 to 60": [9.1, 0.243, 19.4, 0.46, 1.7], "60 to 80": [10.3, 0.188, 16.8, 0.46, 2.7], "80 to 100": [10.0, 0.147, 12.8, 0.48, 4.1], "100 to 120": [8.5, 0.11, 8.1, 0.43, 3.5], "120 to 140": [6.2, 0.07, 3.7, 0.33, 4.8], "140 to 160": [2.8, 0.029, 0.7, 0.15, 3.5], "160 to 180": [4.0, 0.035, 1.2, 0.17, 6.8], "180 to 200": [5.7, 0.033, 1.5, 0.17, 8.4], "200 to 220": [5.4, 0.024, 1.0, 0.13, 9.6], "220 to 240": [7.5, 0.028, 1.7, 0.16, 14.8], "240 to 260": [7.9, 0.036, 2.2, 0.19, 15.8], "260 to 280": [6.9, 0.034, 1.8, 0.18, 10.7], "280 to 300": [5.4, 0.025, 1.0, 0.12, 8.9], "300 to 320": [2.1, 0.01, 0.2, 0.06, 3.6]}}, "dielectric_response": {"method": "Perturbation theory in r²SCAN+rVV10 by our DFT code, on one shifted k-point, with the ions' part from the harmonic modes at Γ. One soft mode can dominate that part in a cell, so these are medians over every cell.", "known_error": "These weren't checked against measurements, and defect levels in a quenched cell's gap can inflate them. In 99 chalcogenide cells the electronic constant was a median 6% above that of a method in VASP, and the static one 9%. In every cell, the program warned that the k-points may be too few for this response.", "electronic_dielectric_constant": 9.26, "static_dielectric_constant": 14.2, "mean_born_charges_e": {"As": 0.15, "Ge": 2.06, "Se": -1.61}}, "run_times": ["r²SCAN+rVV10 relaxation, perturbation theory with a field and Allen–Feldman sums in our DFT code, 6 runs (97 to 103 atoms): 836 to 1,340 s each on 16 vCPUs (AMD EPYC)."]}